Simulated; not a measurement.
{"formula": "Na3PaNp3S8", "space_group": "R-3m", "property": "relaxed structure and formation energy", "method": {"name": "r²SCAN", "program": "dft", "known_error": "On compounds of Pa to Cm in our tests, with or without rVV10, it missed over 50 measured formation enthalpies by 0.07 to 0.08 eV per atom and 147 volumes by 2.2% on average."}, "notes": ["A learned potential took the relaxation's first steps, and DFT finished it. No distortion of lower symmetry was looked for, except any that an order of spins or orbitals brings, so the crystal may be unstable against one.", "The values with spin–orbit coupling rest on a further run, with no atom moved and the spins started along c. All the others leave it out. With Pa to Cm we haven't tested the coupling's effect on the formation energy against measurement, and it can differ much between functionals and between programs.", "The hull is built from a list of measured and predicted phases of these elements, in the same method. Most of those were relaxed by a learned potential and then loosely by DFT, which in a few left the potential's cell as it was.", "In our tests the cohesive energies of Th to Cm missed by up to 1 eV per atom.", "A label such as S1 counts that element's sites, in the structure's order.", "The formation energy is relative to bcc Na, tetragonal Pa, α-Np and orthorhombic S₈.", "Our list of phases has no other structure of this formula, so none was compared.", "Few compounds of Pa have been made, so a missing competing phase is likelier than usual.", "A partly filled 5f shell has several states in r²SCAN, and a calculation can end in one that is up to 0.1 eV per atom above the lowest, with another gap and another ranking of the magnetic orders.", "The moments on protactinium and neptunium are the spins alone, without the orbital moment, which opposes the spin and is usually as large or larger. The real moments on protactinium and neptunium, and their order, may be quite different, or they may vanish.", "Protactinium and neptunium have no stable isotopes, so this crystal is radioactive.", "r²SCAN can choose the wrong magnetic order, or give one to a crystal that really has none."], "values": {"formation_energy_eV_per_atom": -1.922, "energy_above_hull_meV_per_atom": 22, "cohesive_energy_eV_per_atom": 5.01, "band_gap_eV": 0.28, "gap_is_direct": false, "least_direct_gap_eV": 0.29, "density_g_per_cm3": 5.45, "volume_Å3_per_atom": 25.75, "magnetic_order": "ferromagnetic", "kind_of_order_is_decided_in_this_method": true, "net_moment_μB_per_formula_unit": 13.0, "formation_energy_with_spin_orbit_eV_per_atom": -1.857, "band_gap_with_spin_orbit_eV": 0.25, "dimensions_of_bonding": 3, "is_polar": false, "nearest_neighbours_Å": {"Pa–S": 2.74, "Np–S": 2.82, "Na–S": 2.96}, "neighbours": {"Na": "6 S at 2.96 Å [NaS₆ octahedron, angles 85 to 95°]", "Pa": "6 S at 2.74 Å [PaS₆ octahedron, angles 86 to 94°]", "Np": "6 S (2 at 2.82 and 4 at 2.83 Å) [NpS₆ octahedron, angles 83 to 97°]", "S1": "3 Np at 2.82 Å and 3 Na at 2.96 Å", "S2": "1 Pa at 2.74 Å, 2 Np at 2.83 Å and 2 Na at 2.96 Å"}, "lowest_mixture_of_other_formulas": [{"formula": "Na2PaS3", "space_group": "C2/m", "share_of_atoms": 0.4, "formation_energy_eV_per_atom": -1.759, "structure_is_by_analogy": true}, {"formula": "Np2S3", "space_group": "Pnma", "share_of_atoms": 0.333, "formation_energy_eV_per_atom": -2.181, "structure_is_from": "the Materials Project"}, {"formula": "NaNpS2", "space_group": "R-3m", "share_of_atoms": 0.267, "formation_energy_eV_per_atom": -1.927, "structure_is_from": "OQMD"}], "energy_above_that_mixture_meV_per_atom": 22}, "structure": {"cell": {"a": 8.221, "c": 19.798}, "sites": [["Na", "9d", 0.5, 0, 0.5], ["Pa", "3a", 0, 0, 0], ["Np", "9e", 0.5, 0, 0], ["S", "6c", 0, 0, 0.2563], ["S", "18h", 0.162, 0.838, 0.075]], "relaxed_in": "r²SCAN", "before_relaxation": {"source": "a calculated one from the Alexandria database", "left_out_as_compressed": true, "compared_with": "the relaxed cell, which is over 3% larger"}}, "notes_on_the_results": {"notes": ["Through its 6 S, Na shares edges with 4 Na, 2 Pa and 4 Np, and corners with 6 Np. Through its 6 S, Pa shares edges with 6 Na and 6 Np. Through its 6 S, Np shares edges with 4 Na, 2 Pa and 4 Np, and corners with 6 Na.", "The band gap is indirect, from the zone-boundary point k = (0, 0, 1.5) to Γ. Both edges of the gap belong to the majority spin. The least direct gap within one spin lies at Γ. r²SCAN puts the filled 5f levels of protactinium and neptunium too high and the empty ones too low, so the real gap may be much wider than r²SCAN's. Here k is in the reciprocal axes of the conventional cell.", "Spin–orbit coupling changes the gap by at most a third, and on average narrows the direct gaps by under a third of the least one, so the bands are taken not to be inverted by it."]}, "run_times": {"relaxation_and_ground_state": ["The learned potential PET-OMat, first guess at the structure, which DFT may not use (15 atoms): 6 s on 4 vCPUs (AMD EPYC).", "r²SCAN single point (15 atoms, 3×3×3 k-mesh, spin-polarised): 2.9 min on 4 vCPUs (Intel Xeon).", "r²SCAN single point, 20 runs (spin-polarised): from 20 s (15 atoms, 5×5×5 k-mesh, light settings) to 12 min (30 atoms, 64 k-points, light settings) on 16 vCPUs, summing to 55 min.", "r²SCAN single point (30 atoms, 108 k-points, spin-polarised): 53 min on 32 vCPUs (Intel Xeon).", "r²SCAN relaxation, 3 runs (spin-polarised): from 2.4 min (15 atoms, 5×5×5 k-mesh, 5 steps) to 27 min (15 atoms, 6×6×6 k-mesh, 9 steps) on 16 vCPUs (Intel Xeon), summing to 53 min.", "r²SCAN relaxation (30 atoms, 108 k-points, spin-polarised, 6 steps): 1.7 h on 32 vCPUs (Intel Xeon).", "r²SCAN relaxation, with its SCF unconverged, 2 runs (spin-polarised): 4.9 min (15 atoms, 6×6×6 k-mesh, 3 steps) and 25 min (30 atoms, 108 k-points) on 16 vCPUs (Intel Xeon).", "r²SCAN single point, with its SCF unconverged (30 atoms, 108 k-points, spin-polarised): 30 min on 16 vCPUs (Intel Xeon).", "r²SCAN single point with band energies, 2 runs (15 atoms, 6×6×6 k-mesh, spin-polarised): 66 s (bands at 13 k-points) and 69 s (bands at 60 k-points) on 16 vCPUs (Intel Xeon).", "r²SCAN single point with band energies (15 atoms, 3×3×3 k-mesh, bands at 13 k-points, spin-polarised): 88 s on 4 vCPUs (Intel Xeon).", "r²SCAN+SOC single point with band energies, 2 runs (15 atoms, 3×3×3 k-mesh): 3.0 min (bands at 13 k-points) and 6.1 min (with a search for the band edges over many further k-points) on 16 vCPUs (Intel Xeon).", "Together these used 131 vCPU-hours."]}}